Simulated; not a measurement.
{"formula": "Tl4PaU3S12", "space_group": "Im-3m", "property": "Bader charges", "method": {"name": "r²SCAN+rVV10, with Bader's analysis of the density", "program": "our DFT code", "known_error": "In our tests on over 100 crystals, our DFT code's and VASP's mean charges of an element differed by 0.01 e in the median, and by about 0.3 e at most, in perchlorates, where our DFT code's match a calculation with all the electrons."}, "notes": ["A Bader charge is not an oxidation state: in a salt it's usually smaller, and in an alloy it also counts how the atoms share the space.", "Our own script averages the atoms' charges, and gives any maximum of the density on a bond between two like atoms of a non-metal or metalloid to those atoms.", "The values leave out spin–orbit coupling.", "The remaining notes are on the crystal's structure and ground state.", "Few compounds of Pa have been made, so a missing competing phase is likelier than usual.", "A partly filled 5f shell has several states in r²SCAN, and a calculation can end in one that is up to 0.1 eV per atom above the lowest, with another gap and another ranking of the magnetic orders.", "The ground state's moments on uranium are the spins alone, without the orbital moments that spin–orbit coupling brings. The real moments on uranium, and their order, may be quite different, or they may vanish.", "r²SCAN puts the filled 5f levels of uranium too high and the empty ones too low, so the real gap may be much wider than r²SCAN's.", "The ground state's band edges weren't searched for again with spin–orbit coupling, so its gap with that may be too wide. The ground state's two gaps alone don't show whether spin–orbit coupling has inverted the bands.", "With spin–orbit coupling a gap in r²SCAN+rVV10 is usually too narrow, unless the bands are inverted, so it needn't be nearer the real one than the gap without.", "r²SCAN+rVV10 can choose the wrong magnetic order, or give one to a crystal that really has none."], "caution": "The crystal's structure or ground state is in some doubt; see the notes after the results.", "structure": {"cell": {"a": 10.354}, "sites": [["Tl", "8c", 0.25, 0.25, 0.25], ["Pa", "2a", 0, 0, 0], ["U", "6b", 0, 0.5, 0.5], ["S", "12d", 0.25, 0, 0.5], ["S", "12e", 0.2511, 0, 0]], "relaxed_in": "r²SCAN+rVV10", "starting_structure": "a calculated one from the Alexandria database"}, "values": {"mean_charges_e": {"Tl": 0.72, "Pa": 2.34, "U": 2.17, "S": -0.98}, "mean_basin_volumes_Å3": {"Tl": 32.3, "Pa": 18.2, "U": 18.0, "S": 29.5}}, "ground_state": {"method": "r²SCAN+rVV10", "program": "our DFT code", "energy_above_hull_meV_per_atom": 51, "magnetic_order": "antiferromagnetic", "kind_of_order_is_decided_in_this_method": false}, "notes_on_the_results": {"notes": ["The remaining notes are on the crystal's structure and ground state.", "Its orders lie further apart than couplings of spins could put them, mostly by their fillings of the 5f orbitals, so the order is in doubt."]}, "run_times": {"this_property": ["Our DFT code, r²SCAN+rVV10 single point with Bader charges (40 atoms, 54 k-points, spin-polarised): 98 s on 16 vCPUs (Intel Xeon)."]}}